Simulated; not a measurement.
{"formula": "Rb2BrF7", "space_group": "C2/c", "property": "effective masses", "method": {"name": "r²SCAN without spin–orbit coupling or phonons, as the bare bands' conductivity masses, averaged over each edge's carriers at 300 K", "program": "The DFT code and BoltzTraP2 26.3.1"}, "notes": ["A carrier's mass is the harmonic mean over directions.", "The distance to the next band is the least at one k-point, among the states within 0.1 eV of the edge.", "A density-of-states mass gives the effective density of states at 300 K, and can lie under the conductivity mass where a band isn't parabolic.", "Values are capped at 50 mₑ. A heavier mass is only rough, and the interpolation's noise can make it far too light.", "Coordinates of k are in the reciprocal axes of the conventional cell.", "The remaining notes are on the crystal's structure and ground state.", "The gap of a halide in r²SCAN is typically 25 to 35% too narrow, by our tests."], "caution": "Some of these results are doubtful; see the notes after them.", "structure": {"cell": {"a": 14.309, "b": 6.459, "c": 10.108, "beta": 134.48}, "sites": [["Rb", "8f", 0.1581, 0.1767, 0.2437], ["Br", "4e", 0, 0.7093, 0.25], ["F", "4e", 0, 0.4134, 0.25], ["F", "8f", 0.0802, 0.0267, 0.9172], ["F", "8f", 0.0902, 0.3092, 0.6766], ["F", "8f", 0.1612, 0.3736, 0.9953]], "relaxed_in": "r²SCAN", "starting_structure": "a calculated one from the Alexandria database"}, "values": {"electron_mass_mₑ": 8.7, "electron_masses_by_direction_mₑ": {"along b": 3.5, "at 2° from c": 19, "at 2° from the normal to the bc plane": "over 50"}, "electron_density_of_states_mass_mₑ": 15, "effective_density_of_conduction_states_at_300_K_per_cm3": 1.5e+21, "conduction_bottom_at": "zone-boundary point k = (0.5, 0.5, 0)", "distance_to_the_next_conduction_band_eV": 0.0, "hole_mass_mₑ": 36, "hole_masses_by_direction_mₑ": {"along b": 21, "at 14° from the normal to the ab plane": "over 50", "at 14° from a": "over 50"}, "hole_density_of_states_mass_mₑ": 23, "effective_density_of_valence_states_at_300_K_per_cm3": 2.8e+21, "valence_top_at": "near k = (0, 0.39, 0)", "distance_to_the_next_valence_band_eV": 0.0}, "ground_state": {"method": "r²SCAN", "program": "dft", "energy_above_hull_meV_per_atom": 43, "magnetic_order": "none"}, "notes_on_the_results": {"notes": ["The conduction band comes within 0.02 eV of its bottom at a point near k = (0.33, 0.47, −0.25) too.", "Electrons, whose edge lies at the zone-boundary point k = (0.5, 0.5, 0): 3.46 mₑ along b, 18.9 at 2° from c and 240 at 2° from the normal to the bc plane, with a harmonic mean of 8.67. Their band comes within 0.02 eV of that edge at a point near k = (0.33, 0.47, −0.25), where the gap counts as direct. Their density-of-states mass, with all bands and valleys, is 15.3 mₑ. At the edge's own wavevector, the next band lies 0.08 eV higher. Among the states within 0.1 eV of the edge, that vertical distance falls to zero.", "The valence band comes within 0.02 eV of its top at a point near k = (0.33, 0.47, −0.25) too.", "Holes, whose edge lies at a point near k = (0, 0.39, 0): 20.6 mₑ along b, 54 at 14° from the normal to the ab plane and 66 at 14° from a, with a harmonic mean of 36.4. Their band comes within 0.02 eV of that edge at a point near k = (0.33, 0.47, −0.25), where the gap counts as direct. Their density-of-states mass, with all bands and valleys, is 23.4 mₑ. At the edge's own wavevector, the next band lies 0.06 eV lower. Among the states within 0.1 eV of the edge, that vertical distance falls to zero.", "HSE06 puts the valence top at zone-boundary point k = (0.5, 0.5, 0), so the holes' masses may differ from these."], "on_the_method": {"known_error": "We have no test on bands as narrow as its electrons' and holes', whose masses depend strongly on the functional, and whose real carriers often hop as small polarons."}}, "run_times": {"this_property": ["r²SCAN single point with band energies, 5 runs (20 atoms, 36 k-points): from 9 s (bands at 52 k-points) to 57 s (bands at 320 k-points) on 16 vCPUs (Intel Xeon), summing to 2.0 min.", "r²SCAN single point with band energies (20 atoms, 36 k-points, bands at 1 k-point): 14 s on 4 vCPUs (Intel Xeon).", "BoltzTraP2, band interpolation and Boltzmann transport (20 atoms, 9 bands, 357 irreducible k-points): 11 s on 4 vCPUs (AMD EPYC).", "Together these used 34 vCPU-minutes."]}}